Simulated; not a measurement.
{"formula": "Rb2KEuCl6", "space_group": "R-3m", "property": "Bader charges", "method": {"name": "r²SCAN+rVV10, with Bader's analysis of the density", "program": "our DFT code", "known_error": "In our tests on over 100 crystals, our DFT code's and VASP's mean charges of an element differed by 0.01 e in the median, and by about 0.3 e at most, in perchlorates, where our DFT code's match a calculation with all the electrons."}, "notes": ["A Bader charge is not an oxidation state: in a salt it's usually smaller, and in an alloy it also counts how the atoms share the space.", "Our own script averages the atoms' charges, and gives any maximum of the density on a bond between two like atoms of a non-metal or metalloid to those atoms.", "The remaining notes are on the crystal's structure and ground state.", "r²SCAN puts Eu's filled 4f levels too high, which narrows the gap of a compound of divalent Eu or closes it, and its volume can be 5% too small. It also binds trivalent Eu too weakly, by about 0.6 eV for each Eu atom beyond its usual error, in our test against measurement.", "Beside the open 4f shell of trivalent Ce, Eu or Yb, the gap in r²SCAN+rVV10 usually opens at the 4f levels, and was 4 to 8 times too narrow in our tests on five oxides.", "r²SCAN+rVV10 can choose the wrong magnetic order, or give one to a crystal that really has none."], "caution": "The crystal's structure or ground state is in some doubt; see the notes after the results.", "values": {"mean_charges_e": {"Rb": 0.9, "K": 0.85, "Eu": 2.0, "Cl": -0.78}, "mean_basin_volumes_Å3": {"Rb": 30.4, "K": 20.4, "Eu": 16.5, "Cl": 36.2}}, "structure": {"cell": {"a": 7.603, "c": 21.288}, "sites": [["Rb", "6c", 0, 0, 0.2188], ["K", "3a", 0, 0, 0], ["Eu", "3b", 0, 0, 0.5], ["Cl", "18h", 0.1649, 0.8351, 0.097]], "relaxed_in": "r²SCAN+rVV10", "starting_structure": "a calculated one from the Materials Project"}, "ground_state": {"method": "r²SCAN+rVV10", "program": "our DFT code", "energy_above_hull_meV_per_atom": 74, "magnetic_order": "ferromagnetic", "kind_of_order_is_decided_in_this_method": false}, "notes_on_the_results": {"notes": ["The basins leave out 11% of the cell, where the density is under 0.001 electrons per bohr³.", "The remaining notes are on the crystal's structure and ground state.", "The crystal's relaxation moved far from the starting structure.", "The crystal's relaxation began in space group Fm-3m with 10 atoms in the primitive cell, and didn't keep that symmetry.", "Its Eu has a moment of about 6 μB, which marks it as trivalent, or nearly so. The real trivalent ion has no moment in its ground state, since its orbital moment, which is left out here, cancels its spin. r²SCAN+rVV10 also puts its one empty majority-spin 4f level at or just above the Fermi level, which closes any real gap or makes it far too narrow.", "The magnetic order is undecided, since the lowest states are too close to rank with confidence. The spins lie 7.6 Å or more apart and hardly couple, so they would be paramagnetic at all but the lowest temperatures."]}, "run_times": {"this_property": ["Our DFT code, r²SCAN+rVV10 single point with Bader charges (10 atoms, 5×5×5 k-mesh, spin-polarised): 17 s on 16 vCPUs (Intel Xeon)."]}}